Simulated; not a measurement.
{"formula": "CsAg5Te3", "space_group": "P4_2/mnm", "property": "point defect", "of": {"defect": "interstitial H"}, "method": {"name": "r²SCAN+rVV10 supercell at one k-point, searched from several starting structures in PBEsol, corrected for its size, and set against HSE06's band edges", "program": "VASP 6.6.1, with our DFT code for the band edges and the permittivity, and pydefect 0.10.1 for the correction", "known_error": "Hydrogen's levels were 0.07 eV from measured ones on average in eight semiconductors; formation energies were 0.5 eV off for Schottky and Frenkel pairs, nearly all in halides, and a like calculation of neutral oxygen vacancies was 0.8 eV off."}, "notes": ["Charges from +1 to −1 were calculated, in a supercell of 108 atoms whose images lie 13.6 Å apart. There, at one mean-value k-point, away from Γ, VASP relaxed 13 defect structures with PBEsol, and then, with r²SCAN+rVV10, the best at each charge that the defect held. A relaxation stops, often at its first step in the second functional, once it is predicted to gain under 4 meV more in the first or 8 meV in the second, and that gain is counted. One that runs out of steps may have up to 50 meV left. The size correction (after Kumagai and Oba) uses a static permittivity taken as 15.7 to 19.2 by axis. In our DFT code's perturbation theory with r²SCAN a polar vibration is too near zero in frequency to fix the permittivity, and that vibration is taken as real and very soft. That functional gives this crystal a direct gap of only 0.20 eV, so the permittivity is a rough one, from a coarse k-mesh that avoids the points of high symmetry.", "H₂ is taken as no richer than at 1000 K and 1 bar, and all else is at 0 K.", "Only its likeliest places were calculated, so a lower one may have been missed. Only the nearest neighbours are listed, so longer bonds may be left out.", "The remaining notes are on the crystal's structure and ground state.", "The ground state's band edges weren't searched for again with spin–orbit coupling, so its gap with that may be too wide. The ground state's two gaps alone don't show whether spin–orbit coupling has inverted the bands.", "r²SCAN+rVV10 puts Cu's and Ag's filled d levels too high, so such a compound's gap is typically 0.6 to 1.1 eV too narrow, and can close."], "structure": {"cell": {"a": 14.619, "c": 4.547}, "sites": [["Cs", "4f", 0.1114, 0.1114, 0], ["Ag", "4g", 0.1802, 0.8198, 0], ["Ag", "8i", 0.0143, 0.3977, 0], ["Ag", "8i", 0.211, 0.415, 0], ["Te", "4f", 0.3998, 0.3998, 0], ["Te", "8i", 0.1765, 0.6146, 0]], "relaxed_in": "r²SCAN+rVV10", "starting_structure": "a measured one from the Crystallography Open Database"}, "values": {"host_band_gap_eV": 0.52, "stable_charges": [1, 0], "transition_levels": [{"charges": "+1/0", "above_valence_band_eV": 0.51, "below_conduction_band_eV": 0.01, "kind": "shallow donor"}], "formation_energy_with_fermi_level_at_valence_band_top_eV": {"+1": 1.22, "0": 1.73, "-1": 2.63}, "formation_energy_with_fermi_level_in_mid_gap_eV": 1.48, "growth_for_these_energies": {"favours_the_defect": "most", "chemical_potentials_from_elements_at_0_K_eV": {"H": -0.71}, "in_equilibrium_with": ["H₂ gas at 1000 K and 1 bar"]}}, "ground_state": {"method": "r²SCAN+rVV10", "program": "our DFT code", "energy_above_hull_meV_per_atom": 0, "magnetic_order": "none"}, "notes_on_the_results": {"notes": ["Aligned by the mean electrostatic potential, HSE06's valence-band top lies 0.28 eV below r²SCAN+rVV10's, and its conduction-band bottom 0.10 eV above r²SCAN+rVV10's, whose gap is 0.15 eV with the supercell's settings. These values leave out spin–orbit coupling, which narrows the ground state's gap by 0.09 eV. Unless it is said below, a deep level stays put while those edges move, so its depth changes by that edge's shift.", "The level (+1/0) is shallow: no deeper state of its electron was found by a search that began in PBEsol, and a hydrogen-like model with a calculated band mass of 0.24 free-electron masses binds it by roughly 0.011 eV. No negative state was found to be stable in the gap (though the crossing (+1/−1) lies only 0.18 eV inside the conduction band).", "At a charge of +1, it has 1 Te at 1.74 Å.", "At a charge of −1 it or the atoms near it can rearrange, but the best such structure that was found misses being stable by 0.38 eV where it comes nearest: it has 3 Ag at 1.86 to 2.03 Å, and one Ag atom has moved 0.9 Å towards it."]}, "run_times": {"this_property": ["Our DFT code, r²SCAN single point (36 atoms, 12 k-points): 41 s on 4 vCPUs (AMD EPYC).", "Our DFT code, r²SCAN single point (36 atoms, 40 k-points): 25 s on 16 vCPUs (AMD EPYC).", "Our DFT code, r²SCAN single point with band energies, 2 runs (36 atoms, 32 k-points): 27 s (bands at 3 k-points) and 40 s (bands at 33 k-points) on 16 vCPUs.", "Our DFT code, HSE06 single point, 2 runs (36 atoms, 6 k-points): 3.0 to 3.5 min each on 32 vCPUs (Intel Xeon).", "Our DFT code, HSE06 single point with band energies (36 atoms, 6 k-points, bands at 3 k-points): 6.0 min on 32 vCPUs (Intel Xeon).", "Our DFT code, r²SCAN single point with band energies (36 atoms, 20 k-points, bands at 4 k-points): 49 s on 16 vCPUs (Intel Xeon).", "Our DFT code, r²SCAN DFPT permittivity and Born charges with their ground state (36 atoms, 12 k-points): 21 min on 16 vCPUs (AMD EPYC).", "Our DFT code, r²SCAN DFPT Γ-point phonons with their ground state (36 atoms, 12 k-points): 8.6 h on 16 vCPUs (Intel Xeon).", "pydefect, finite-size charge corrections, 13 runs: 2 to 4 s each on 4 vCPUs (AMD EPYC), summing to 37 s.", "Its runs, timed or not, include those on the perfect crystal, and any on an element, but not those behind its hull of competing phases."]}}